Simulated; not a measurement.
{"formula": "YGaSn2", "space_group": "P4/mmm", "property": "optical response and colour of a metal", "method": {"name": "r²SCAN", "program": "dft", "known_error": "In our tests on 21 metals, its reflectance near 633 nm missed the measured one by 4 percentage points in the median, but by 19 to 28 in copper, TiN and AuAl₂, and in an earlier test by 38 in VN."}, "notes": ["The spectrum is that of independent particles, without local fields or spin–orbit coupling. The free electrons' damping isn't calculated, but taken as 0.1 eV. The transitions between bands are smeared by 0.1 eV, and their lifetimes, which would smooth peaks and dips, are left out.", "A reflectance is a flat surface's at normal incidence, and the colour is that of its mirror reflection in daylight. They and ε are means over polarisations. The film is free-standing and has that mean ε, and the sunlight is AM1.5G. The sphere is far smaller than the wavelength, and a value for a range is a mean over photon energy.", "The lowest plasmon is taken as the first energy at which ε₁ rises through zero with an ε₂ under 2, or under 5 if that zero is sharp. The strongest peak of energy loss can lie far higher. Over 8 eV ε₁ often grazes zero, so the plasmon can be many eV wide, and another zero could have counted. Its energy hasn't been tested against measurement.", "The remaining notes are on the crystal's structure and ground state.", "r²SCAN puts grey tin, the reference for Sn, about 0.1 eV per atom too far below white tin, the metal (against the real difference in Mehl et al., arXiv:2010.07168). So a metal's formation energy can be about 0.1 eV too high for each Sn atom, as our fit to measured intermetallics also finds, with a wide scatter. That changes its energy above the hull only where elemental Sn is a competing phase."], "structure": {"cell": {"a": 4.491, "c": 4.709}, "sites": [["Y", "1a", 0, 0, 0], ["Ga", "1c", 0.5, 0.5, 0], ["Sn", "2e", 0, 0.5, 0.5]], "relaxed_in": "r²SCAN", "starting_structure": "a calculated one from the Alexandria database"}, "values": {"unscreened_plasma_energy_of_free_electrons_eV": 6.3, "least_unscreened_plasma_energy_over_polarisations_eV": 5.2, "polarisation_of_plasmon_and_onset": "across c", "lowest_plasmon_eV": 13.85, "interband_onset_eV": null, "reflectance_percent": {"450 nm": 70, "550 nm": 73, "633 nm": 73, "650 nm": 74}, "permittivity_at_633_nm": {"ε1": -19, "ε2": 27}, "interband_ε2": {"0.5 eV": 108, "0.75 eV": 93, "1 eV": 58, "1.25 eV": 48, "1.5 eV": 39, "2 eV": 26, "3 eV": 13, "5 eV": 6.9}, "plasmonic_quality_−ε1/ε2_at_633_nm": 0.7, "colour_CIELAB": {"L*": 88, "a*": -1, "b*": 2, "C*": 2}, "sunlight_absorbed_by_an_opaque_piece_percent": 25, "daylight_through_a_10_nm_film_percent": 15, "width_of_hyperbolic_range_eV": 0.0, "absorption_of_a_small_sphere_in_water_um2_per_um3": {"400 to 700 nm": 10, "700 to 1350 nm": 2.5}, "mean_interband_ε2_from_800_to_2500_nm": 67}, "ground_state": {"method": "r²SCAN", "program": "dft", "energy_above_hull_meV_per_atom": 80, "magnetic_order": "none"}, "notes_on_the_results": {"notes": ["The free electrons' plasma energy is 6.30 eV (6.8 across c and 5.2 along c). The plasmon is given for light polarised across c, where the crystal conducts best. With the transitions between bands, the lowest plasmon lies at 13.85 eV, where that polarisation's ε₁ rises through zero and ε₂, with the free electrons' part, is 0.16.", "Up to 8 eV, the mean ε₂ of the transitions between bands has a local peak of 108 at 0.5 eV. For light polarised across c, the ε₂ of the transitions between bands is already over 1 at 0.3 eV, the lowest energy that is looked at, so no onset is given. A clear window, in which it stays under 1 just above the plasmon, is looked for only where the plasmon lies under 5 eV.", "The absorption of a small sphere of it in water has no strong, clear peak between 0.5 and 5 eV, but rises to 70 μm² per μm³ by 5 eV. The sphere's plasmon needs ε₁ near −3.5 and a small ε₂."]}, "run_times": {"this_property": ["r²SCAN single point with independent-particle optics (4 atoms, 588 k-points, 294-point k-mesh for the optics, 60 bands, k·p interpolation between the k-points): 32 s on 4 vCPUs (AMD EPYC)."]}}